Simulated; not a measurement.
{"formula": "Ca8Mg2Sn", "space_group": "Immm", "property": "optical response and colour of a metal", "method": {"name": "r²SCAN", "program": "dft", "known_error": "In our tests on 21 metals, its reflectance near 633 nm missed the measured one by 4 percentage points in the median, but by 19 to 28 in copper, TiN and AuAl₂, and in an earlier test by 38 in VN."}, "notes": ["The spectrum is that of independent particles, without local fields or spin–orbit coupling. The free electrons' damping isn't calculated, but taken as 0.1 eV. The transitions between bands are smeared by 0.1 eV, and their lifetimes, which would smooth peaks and dips, are left out.", "A reflectance is a flat surface's at normal incidence, and the colour is that of its mirror reflection in daylight. They and ε are means over polarisations. The film is free-standing and has that mean ε, and the sunlight is AM1.5G. The sphere is far smaller than the wavelength, and a value for a range is a mean over photon energy.", "The lowest plasmon is taken as the first energy at which ε₁ rises through zero with an ε₂ under 2, or under 5 if that zero is sharp. The strongest peak of energy loss can lie far higher. Over 8 eV ε₁ often grazes zero, so the plasmon can be many eV wide, and another zero could have counted. Its energy hasn't been tested against measurement."], "caution": "The crystal's structure or ground state is in some doubt; see the notes after the results.", "structure": {"cell": {"a": 5.687, "b": 7.969, "c": 17.384}, "sites": [["Ca", "4g", 0, 0.2606, 0], ["Ca", "4i", 0, 0, 0.1812], ["Ca", "8l", 0, 0.2366, 0.3582], ["Mg", "4j", 0.5, 0, 0.3169], ["Sn", "2b", 0, 0.5, 0.5]], "relaxed_in": "r²SCAN", "starting_structure": "a calculated one from the Alexandria database"}, "values": {"unscreened_plasma_energy_of_free_electrons_eV": 2.38, "least_unscreened_plasma_energy_over_polarisations_eV": 2.02, "polarisation_of_plasmon_and_onset": "along a", "lowest_plasmon_eV": 9.13, "interband_onset_eV": null, "reflectance_percent": {"450 nm": 49, "550 nm": 53, "633 nm": 59, "650 nm": 60}, "permittivity_at_633_nm": {"ε1": -5.8, "ε2": 8.4}, "interband_ε2": {"0.5 eV": 69, "0.75 eV": 40, "1 eV": 29, "1.25 eV": 20, "1.5 eV": 13, "2 eV": 8.1, "3 eV": 4.4, "5 eV": 3.0}, "plasmonic_quality_−ε1/ε2_at_633_nm": 0.69, "colour_CIELAB": {"L*": 79, "a*": 0, "b*": 6, "C*": 6}, "sunlight_absorbed_by_an_opaque_piece_percent": 38, "daylight_through_a_10_nm_film_percent": 47, "width_of_hyperbolic_range_eV": 0.0, "absorption_of_a_small_sphere_in_water_um2_per_um3": {"400 to 700 nm": 43, "700 to 1350 nm": 7.6}, "mean_interband_ε2_from_800_to_2500_nm": 31}, "ground_state": {"method": "r²SCAN", "program": "dft", "energy_above_hull_meV_per_atom": 94, "magnetic_order": "none"}, "notes_on_the_results": {"notes": ["The free electrons' plasma energy is 2.38 eV (2.7 along a, 2.4 along b and 2.0 along c). The plasmon is given for light polarised along a, where the crystal conducts best. With the transitions between bands, the lowest plasmon lies at 9.13 eV, where that polarisation's ε₁ rises through zero and ε₂, with the free electrons' part, is 0.25.", "Up to 8 eV, the mean ε₂ of the transitions between bands has a local peak of 3.5 at 5.3 eV. For light polarised along a, the ε₂ of the transitions between bands is already over 1 at 0.3 eV, the lowest energy that is looked at, so no onset is given. A clear window, in which it stays under 1 just above the plasmon, is looked for only where the plasmon lies under 5 eV.", "At 633 nm, by axis, ε is −4.3 + 9.5i along a, −5.2 + 9.1i along b and −7.9 + 6.6i along c. Depending on the polarisation, it reflects 53% along a, 56% along b and 68% along c, a contrast of 14 points by the unrounded values.", "Between 0.5 and 5 eV, a small sphere of it in water absorbs with its most prominent peak at 4.44 eV, where its cross-section for each volume is 116 μm² per μm³ and ε is −1.9 + 2.6i for the polarisation that absorbs most. The sphere's plasmon needs ε₁ near −3.5 and a small ε₂.", "From 3.61 eV to 3.73 eV, ε₁ is negative for one polarisation and positive for another. But to count as hyperbolic it has to be larger in size than ε₂ in both, and no such range is 0.05 eV wide. Within that stretch it comes nearest at 3.68 eV, where ε is −2.3 + 3.6i along a, −1.3 + 3.9i along b and 0.16 + 4.1i along c.", "The remaining notes are on the crystal's structure and ground state.", "The crystal's relaxation moved far from the starting structure."]}, "run_times": {"this_property": ["r²SCAN single point with independent-particle optics (11 atoms, 160 k-points, 80-point k-mesh for the optics, 202 bands, k·p interpolation between the k-points): 2.4 min on 4 vCPUs (Intel Xeon)."]}}